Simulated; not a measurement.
{"formula": "Ga2AsP", "space_group": "I-42d", "property": "pair of antisites", "of": {"defect": "As and Ga on each other's sites", "charge": 0}, "method": {"name": "r²SCAN supercell, relaxed in a fixed cell", "program": "dft", "known_error": "It wasn't checked against measurement; in seven tests a larger cell changed it by up to 0.34 eV, and may change it by more where the two atoms aren't neighbours or leave their sites."}, "notes": ["Two nearby atoms of unlike elements, from among As and Ga, were exchanged in a supercell of 64 atoms that repeats every 11.1 Å, and all atoms were relaxed in the fixed cell.", "Only the neutral defect was calculated, though in a crystal with a gap a charged one may cost less.", "The remaining notes are on the crystal's structure and ground state.", "The gap in r²SCAN is typically 20 to 30% too narrow, by our tests."], "structure": {"cell": {"a": 5.558, "c": 11.104}, "sites": [["Ga", "8d", 0.2621, 0.25, 0.125], ["As", "4a", 0, 0, 0], ["P", "4b", 0, 0, 0.5]], "relaxed_in": "r²SCAN", "starting_structure": "a calculated one from the Alexandria database"}, "values": {"energy_to_exchange_two_nearby_atoms_eV": 2.84}, "ground_state": {"method": "r²SCAN", "program": "dft", "energy_above_hull_meV_per_atom": 3, "magnetic_order": "none"}, "notes_on_the_results": {"notes": ["The pair is As–Ga (2.45 Å), whose exchange takes 2.84 eV.", "The mean distance to the atoms that were nearest to each site goes from 2.45 to 2.40 Å with Ga on As's site (1 As and 3 Ga) and from 2.41 to 2.43 Å with As on Ga's site (1 Ga, 1 As and 2 P).", "The crystal's gap in r²SCAN is 1.65 eV, and the swap leaves 2.0 empty states in it, about 1.3 eV above the valence band (from 0.9 to 1.4 eV in this cell). Its filled levels lie up to about 0.1 eV above the valence band.", "A learned potential (PET-OMat) gave DFT its first guess, and found no other low minimum by pushing the atoms around this pair, leaving aside any in which it goes back.", "The remaining notes are on the crystal's structure and ground state.", "An estimate puts this formula's other structure higher. It rests on a stored DFT result in the DFT code's r²SCAN+rVV10, shifted by a fit to the scale of the DFT code's r²SCAN. Only the shift depends on a structure that a learned potential relaxed."]}, "run_times": {"this_property": ["The learned potential PET-OMat, relaxations of a supercell with an antisite pair (64 atoms, 1 defect position): 22 s on 16 vCPUs (Intel Xeon).", "r²SCAN relaxation in a fixed cell, 2 runs (64 atoms, 9 k-points, 4 steps): 41 to 66 s each on 16 vCPUs (AMD EPYC).", "r²SCAN single point, 3 runs (64 atoms): from 47 s (16 k-points) to 86 s (9 k-points, spin-polarised) on 16 vCPUs (AMD EPYC), summing to 3.6 min.", "r²SCAN single point, 2 runs (8 atoms): 8 s (72 k-points) and 13 s (128 k-points) on 4 vCPUs (AMD EPYC).", "Together these used 93 vCPU-minutes.", "Its runs, timed or not, include those on the perfect crystal."]}}